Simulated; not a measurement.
{"formula": "BaSe2", "space_group": "C2/c", "property": "phonon spectrum", "method": {"name": "harmonic phonons by finite displacements in r²SCAN+rVV10", "program": "The DFT code for the forces and phonopy 4.13 for the interpolation, with our own scripts for the force constants and sums", "known_error": "In our tests of r²SCAN on insulators without moments, the highest optical frequency at Γ, without any longitudinal shift, was typically 1.3% from the measured one (91 crystals) and the entropy at 298 K 1.2% (62), with nine in ten within about 6 and 4%, but one soft polar mode was 30% too low."}, "notes": ["The force constants are from frozen waves at 14 distinct wavevectors, on a superlattice that is at least 18 Å across.", "The LO–TO splitting is from Born charges and ε∞ found by perturbation theory with r²SCAN.", "The sums over the modes are given whether or not the crystal survives to each temperature, and leave out anharmonicity and thermal expansion.", "An instability between the calculated wavevectors could be missed, as could a weak one to a uniform strain.", "The Debye temperature is that of a Debye spectrum with the same mean frequency, and can lie far from the usual one, which rests on the sound waves.", "The dispersion's lines are in the reciprocal axes of the conventional cell, and run from Γ up to the wave that doubles the primitive cell. A point with * is interpolated, which is least sure for the lowest branches, and can make a real mode imaginary. At ζ = 0 the longitudinal modes have their shift for that direction.", "Wavevectors q are in the reciprocal axes of the conventional cell."], "caution": "The crystal's structure or ground state is in some doubt; see the notes after the results.", "structure": {"cell": {"a": 9.775, "b": 4.915, "c": 9.314, "beta": 117.87}, "sites": [["Ba", "4e", 0, 0.1279, 0.25], ["Se", "8f", 0.1567, 0.3711, 0.0271]], "relaxed_in": "r²SCAN+rVV10", "starting_structure": "a measured one from the Crystallography Open Database"}, "values": {"has_imaginary_modes": false, "highest_frequency_cm-1": 253, "optical_frequencies_at_gamma_cm-1": [54, 62, 69, 79, 105, 106, 107, 112, 120, 121, 124, 124, 128, 234, 235], "frequencies_at_zone_boundary_cm-1": {"q = (0, 0, 1/2)": [25, 25, 45, 45, 64, 64, 79, 79, 108, 108, 118, 118, 124, 124, 148, 148, 234, 234], "q = (1, 0, 1/2)": [34, 34, 69, 69, 79, 79, 90, 90, 93, 93, 112, 112, 130, 130, 135, 135, 252, 252], "q = (1/2, 1/2, 1/2)": [34, 50, 58, 60, 66, 73, 90, 90, 94, 103, 112, 113, 125, 126, 130, 130, 235, 252], "q = (1, 0, 0)": [41, 42, 49, 60, 75, 86, 90, 93, 97, 103, 108, 118, 125, 129, 133, 134, 252, 253], "q = (1/2, 1/2, 0)": [44, 52, 54, 56, 62, 77, 88, 94, 96, 104, 106, 115, 122, 125, 131, 131, 235, 252]}, "dispersion_cm-1": {"(ζ, 0, 0)": {"ζ = 0": [0, 0, 0, 54, 62, 70, 79, 105, 106, 107, 112, 120, 123, 124, 128, 142, 234, 235], "ζ = 1/4*": [16, 16, 35, 57, 65, 66, 84, 102, 102, 105, 113, 119, 120, 122, 128, 145, 237, 238], "ζ = 1/2": [30, 31, 55, 63, 67, 71, 89, 92, 98, 99, 108, 117, 122, 123, 129, 146, 244, 245], "ζ = 3/4*": [38, 40, 50, 62, 74, 86, 88, 91, 94, 99, 107, 112, 127, 128, 133, 139, 250, 251], "ζ = 1": [41, 42, 49, 60, 75, 86, 90, 93, 97, 103, 108, 118, 125, 129, 133, 134, 252, 253]}, "(0, ζ, 0)": {"ζ = 0": [0, 0, 0, 61, 62, 69, 79, 105, 107, 107, 112, 121, 123, 124, 128, 146, 234, 235], "ζ = 1/4*": [21, 33, 48, 65, 65, 67, 72, 102, 104, 106, 112, 117, 121, 121, 125, 144, 237, 238], "ζ = 1/2": [35, 50, 53, 63, 71, 75, 87, 92, 97, 97, 111, 115, 122, 122, 128, 130, 244, 245], "ζ = 3/4*": [31, 37, 61, 69, 72, 79, 90, 91, 97, 102, 106, 117, 123, 124, 129, 135, 250, 251], "ζ = 1": [41, 42, 49, 60, 75, 86, 90, 93, 97, 103, 108, 118, 125, 129, 133, 134, 252, 253]}, "(0, 0, ζ)": {"ζ = 0": [0, 0, 0, 54, 62, 69, 79, 105, 106, 107, 116, 120, 123, 124, 128, 158, 234, 235], "ζ = 1/8*": [5, 11, 16, 51, 66, 66, 80, 101, 105, 108, 117, 120, 124, 124, 131, 158, 234, 235], "ζ = 1/4*": [11, 20, 32, 45, 60, 71, 82, 91, 106, 109, 117, 119, 124, 124, 137, 156, 234, 235], "ζ = 3/8*": [18, 27, 42, 48, 53, 76, 78, 82, 107, 109, 118, 118, 124, 124, 143, 153, 234, 235], "ζ = 1/2": [25, 25, 45, 45, 64, 64, 79, 79, 108, 108, 118, 118, 124, 124, 148, 148, 234, 234]}}, "density_of_states": {"bin_width_cm-1": 20, "percent_of_modes": [1, 7, 11, 14, 17, 19, 19, 1, 0, 0, 0, 4, 7]}, "mean_frequency_cm-1": 107, "mean_frequency_by_element_cm-1": {"Ba": 86, "Se": 118}, "debye_temperature_of_the_mean_frequency_K": 206, "widest_gap_cm-1": 76, "branch_groups": [{"branches": 16, "range_cm-1": [0, 158], "kinetic_energy_percent": {"Se": 63, "Ba": 37}}, {"branches": 2, "range_cm-1": [234, 253], "kinetic_energy_percent": {"Se": 100}}], "zero_point_energy_meV_per_atom": 20.0, "vibrational_free_energy_meV_per_atom": {"50 K": 18, "100 K": 11, "200 K": -19, "298 K": -60, "600 K": -231, "1000 K": -518}, "vibrational_entropy_J_per_K_mol_atoms": {"50 K": 8.5, "100 K": 20.2, "200 K": 35.5, "298 K": 45.1, "600 K": 62.3, "1000 K": 75.0}, "isochoric_heat_capacity_J_per_K_mol_atoms": {"50 K": 13.1, "100 K": 20.1, "200 K": 23.5, "298 K": 24.3, "600 K": 24.8, "1000 K": 24.9}, "isochoric_specific_heat_at_298_K_J_per_g_K": 0.246, "mean_on_site_force_constant_N_per_m": {"Ba": 69, "Se": 83}, "rms_displacement_along_one_axis_at_298_K_Å": {"Ba": 0.125, "Se": 0.135}, "rms_displacement_along_one_axis_at_0_K_Å": {"Ba": 0.042, "Se": 0.05}, "rms_displacement_by_axis_at_298_K_Å": {"Ba": {"a": 0.126, "b": 0.13, "c": 0.124}, "Se": {"a": 0.123, "b": 0.141, "c": 0.139}}}, "ground_state": {"method": "r²SCAN+rVV10", "program": "dft", "energy_above_hull_meV_per_atom": 11, "magnetic_order": "none"}, "notes_on_the_results": {"notes": ["The optical frequencies at Γ are without the shift of the longitudinal modes, which takes none above the highest.", "The zone's boundary is listed only where a wave doubles the cell. The softest mode there has 53% of its kinetic energy on Ba and 47% on Se. Ba moves furthest.", "The remaining notes are on the crystal's structure and ground state.", "At its size, the gap in r²SCAN+rVV10 is typically 20 to 40% too narrow, by our tests, and can be under half the real one."]}, "run_times": {"this_property": ["r²SCAN+rVV10 single point (6 atoms, 192 k-points): 19 s on 4 vCPUs (Intel Xeon).", "r²SCAN+rVV10 single point, 99 runs: from 8 s (6 atoms, 192 k-points) to 76 s (24 atoms, 48 k-points) on 16 vCPUs, summing to 44 min.", "r²SCAN DFPT permittivity and Born charges with their ground state (6 atoms, 120 k-points, 800-point k-mesh for the density and further k-points of its own for the field's response): 1.8 min on 16 vCPUs (AMD EPYC).", "phonopy, phonon spectrum and thermal properties from given force constants (6 atoms): 2 s on 4 vCPUs (AMD EPYC).", "phonopy, phonon density of states from given force constants (6 atoms): 2 s on 4 vCPUs (AMD EPYC).", "phonopy, phonon dispersion from given force constants (6 atoms): 1 s on 4 vCPUs (Intel Xeon).", "Together these used 12 vCPU-hours."]}}